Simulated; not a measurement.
{"formula": "Ti(CO3)2", "space_group": "P2_1/c", "property": "large polarons", "method": {"name": "r²SCAN, by Fröhlich's model and Feynman's solution of it, from the band masses, the Born charges and the vibrations at Γ", "program": "dft", "known_error": "In our tests on six simple semiconductors and halides, the electrons' coupling lay within 20% of the value that follows from measurements in five (listed by Devreese, arXiv:cond-mat/0004497) and was half of it in CuCl (whose measured phonon we took from memory), and holes, edges of d or f bands and compounds of Pb, Bi or Po weren't tested."}, "notes": ["Masses are in electron masses, at the polar phonons' energy from each band edge, and α is the Fröhlich coupling. The model leaves out short-range forces, which can trap a carrier whatever its α.", "Here k is in the reciprocal vectors of the cell that is given.", "The remaining notes are on the crystal's structure and ground state.", "The gap in r²SCAN is typically 20 to 30% too narrow, by our tests."], "structure": {"cell": {"a": 4.716, "b": 8.043, "c": 6.383, "beta": 120.23}, "sites": [["Ti", "2a", 0, 0, 0], ["C", "4e", 0.3687, 0.1926, 0.7989], ["O", "4e", 0.2077, 0.0734, 0.8235], ["O", "4e", 0.2385, 0.1622, 0.2451], ["O", "4e", 0.3503, 0.6704, 0.6759]], "relaxed_in": "r²SCAN", "starting_structure": "a calculated one from the Open Quantum Materials Database"}, "values": {"electron_frohlich_coupling": 2.54, "electron_polaron_binding_meV": 242, "electron_polaron_mass_m_e": 1.8, "hole_frohlich_coupling": 3.64, "hole_polaron_binding_meV": 353, "hole_polaron_mass_m_e": 6.5, "mean_longitudinal_polar_phonon_meV": 93}, "ground_state": {"method": "r²SCAN", "program": "dft", "energy_above_hull_meV_per_atom": 47, "magnetic_order": "none"}, "notes_on_the_results": {"notes": ["ε∞ is 3.98 and ε₀ is 17.6, and 1/ε∞ − 1/ε₀, as a mean over directions, is 0.196. The longitudinal polar modes that screen most lie between 56 and 200 meV. One mean stands for them only roughly.", "Electrons, at Γ: the conductivity mass is 1.1, and α uses ⟨√m⟩² = 1.0. Summed over the polar modes, α is 2.54, and with a mean phonon of 92 meV the length √(ħ/2mω) is 6.3 Å. The polaron is bound by 242 meV, and its mass is 1.8.", "Holes, at the zone-boundary point k = (0.5, 0, 0): the conductivity mass is 2.8, and α uses ⟨√m⟩² = 2.1. Summed over the polar modes, α is 3.64, and with a mean phonon of 92 meV the length √(ħ/2mω) is 4.4 Å. The polaron is bound by 353 meV, and its mass is 6.5. So heavy a carrier, with so short a length, may really be a small polaron, which this model doesn't describe. Another valley at Γ, 0.06 eV further from the gap, is left out.", "Each band within 0.12 eV of an edge is calculated out to 0.4 Å⁻¹ from it, and interpolated smoothly between the calculated directions. The conductivity mass is from the carriers' mean squared speed in those bands, by Boltzmann's weights. Their kT is set to two fifths of the phonons' energy, so that a parabolic band's current would be carried at that energy.", "For the coupling and the range of masses, a band is taken as a parabola in each direction, which understates α and the polaron's mass where it flattens further out. Where it doesn't reach the phonons' energy, the parabola is fitted where it comes nearest to that, and is rough. In the coupling, a split-off band counts by its Boltzmann factor at 300 K, or is left out if it's over 0.04 eV away and flat in some direction. A polaron's mass is the conductivity mass times the factor that Feynman's whole solution gives for the ellipsoid that best fits its band."]}, "run_times": {"this_property": ["r²SCAN DFPT Γ-point phonons, permittivity and Born charges with their ground state (18 atoms, 90 k-points, further k-points of its own for the field's response): 64 s on 16 vCPUs (AMD EPYC).", "r²SCAN single point with band energies, 2 runs (18 atoms, 40 k-points, bands at 105 k-points): 9 s each on 16 vCPUs (AMD EPYC).", "r²SCAN single point with band energies, 11 runs (18 atoms, 40 k-points): from 8 s (bands at 6 k-points) to 23 s (bands at 10 k-points) on 4 vCPUs, summing to 2.8 min.", "Together these used 33 vCPU-minutes."]}}